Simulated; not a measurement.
{"title": "Dissociative adsorption, on bare W(110): CoCp(CO)₂ dissociates at its bond to CO", "sort": "dissociative adsorption", "process": "Steps of this sort occur in chemical vapour and atomic layer deposition. These molecules and this surface are one of many combinations that were calculated for comparison, and need not be a working process.", "equation": "CoCp(CO)₂ → Co(C₅H₅)(CO)* + CO*", "notation": "A star marks what is bound to the surface. Cp is cyclopentadienyl and CO is carbonyl.", "surface": "bare W(110)", "molecules": ["CoCp(CO)₂, dicarbonyl(cyclopentadienyl)cobalt"], "series": [{"series": "on several surfaces: CoCp(CO)₂ dissociates at its bond to CO", "what_changes": "the surface", "here": "bare W(110)"}, {"series": "on bare W(110): CoCp(CO)₂ loses one CO after another, the first as it arrives from the gas", "what_changes": "the number of ligands already lost", "here": 0}], "method": {"slab": "The slab was cut from the bulk crystal, with 4 atomic layers. The lowest 2 are held at the bulk's places. The cell has r²SCAN+rVV10's own lattice constants. For this record DFT relaxed all but the 32 held atoms of the slab's 64 (W₆₄), in a periodic cell of 10.95 by 10.95 Å at 109° (1.13 nm²) that is 25 Å high.", "dft": "Plane-wave PAW DFT in our DFT code, with a cutoff of 540 eV (around which the plane waves fade out), a 3×3 mesh of k-points centred on Γ, Gaussian smearing of 0.2 eV and a dipole correction. Each gas is one molecule in a box, at the same cutoff. Structures were converged on r²SCAN+rVV10's own forces, to 0.03 eV/Å unless a doubt says otherwise, by our optimiser, in which a learned potential only chooses the next point. Each energy is then a single point with a search for lower electronic states, magnetic ones included. The values in rev-vdW-DF2 and RPBE are such single points on r²SCAN+rVV10's structures, and not those methods' own minima or saddles. RPBE has no dispersion term, so can put a state that dispersion binds, as it does a large adsorbed molecule, far too high.", "search": "Paths were searched with the potential PET-MAD (PET-MAD-S 1.6, learned from r²SCAN without spin), with D3(BJ) added. From 6 choices of reacting atoms it relaxed 286 poses with the bonds half made, tried to climb from 35 of them to saddles, and drove the bonds from 20 other starts, and found 37 paths, repeats included. The choices were of these sorts: over one W atom; with the molecule's Co brought to a W atom bonded to ten W, and its C to a W atom bonded to ten W. A second learned potential made 174 further searches for saddles and relaxed 200 poses of the adsorbed gas. One of the lowest paths was then tried in DFT. A lower path, or another reaction altogether, may exist. Any barrier between the gas and the path's start wasn't searched for in DFT.", "zero_point_terms": "They are harmonic, from the vibrations of 17 atoms at and around the reacting bonds, with all the others held. Each is for r²SCAN+rVV10's own states, and needn't suit a method whose value is between others."}, "known_errors": ["This sort of step missed our check against measurements. Against 10 barriers from the gas to the dissociation of H₂, CH₄ and NH₃ on elemental metals, derived from experiments, r²SCAN+rVV10 was off by 0.34 eV on average (55% of their mean size), and too low in 9. Of 24 differences over 0.3 eV between those cases, r²SCAN+rVV10 had the right sign in 24, and was off by 0.26 eV (35%) on average. Most of the references are for a rigid face, where ours relaxes. That of H₂ on Ru is on the way in from the gas, where ours is a later saddle. No precursor was checked.", "In 97 random steps of this kind, searched with one potential, a second search with twice the tries found a path more than 0.1 eV lower, or one with no barrier, in 16, where barriers averaged 0.9 eV. Three slower ones hadn't ended, and neither search can find a mechanism that wasn't among its routes.", "On our structures, mostly of non-metals, VASP's single points repeated 133 of r²SCAN+rVV10's barriers to 0.008 eV on average (1% of their mean size), and 159 reaction energies to 0.012 eV (1%). A finer k-mesh moved such values by under 0.01 eV on average (under 1%), and by 0.17 eV at most.", "Energies are electronic ones, extrapolated to no smearing, with no zero-point, thermal or entropy terms and no spin–orbit coupling. They hold for this slab and coverage, and the slab's size wasn't varied for this case."], "doubts": ["Some of these results are doubtful; see the notes after them."], "reacting_bonds": {"site_and_mechanism": "with the molecule's Co brought to a W atom bonded to ten W, and its C to a W atom bonded to ten W", "bonds_to_break": ["Co65–C78"], "pairs_that_the_search_drew_together": ["Co65–W52", "C78–W64"]}, "outcome": "No barrier was found along this path. DFT followed it downhill to the reacted state. It starts 0.66 eV below the reactants apart, with the gas's nearest atom 3.5 Å from one of the surface's. The gas can also stay whole, as the adsorbed complex, and the barrier from that is unknown.", "values": [{"quantity": "barrier from the path's start to its end", "definition": "No saddle was found, in r²SCAN+rVV10. The other methods didn't test that.", "eV": {"r²SCAN+rVV10": 0.0}}, {"quantity": "adsorption energy", "definition": "The energy of the adsorbed complex less that of the reactants apart. It's negative where the gas binds, before it reacts. Only places near the reacting sites were searched.", "eV": {"r²SCAN+rVV10": -4.69, "rev-vdW-DF2": -4.1, "RPBE": -2.06}, "agreement": "The slab's 2 methods with dispersion agree on the sign, and span 0.59 eV, or 13% of r²SCAN+rVV10's value. RPBE, without dispersion, has the same sign as r²SCAN+rVV10.", "zero_point_term_to_add_eV": {"r²SCAN+rVV10": -0.06}}, {"quantity": "reaction energy", "definition": "The energy of the path's end less that of the reactants apart. It's negative where the step releases energy. The product is the minimum in which this path ends, and may not be the lowest.", "eV": {"r²SCAN+rVV10": -4.98, "rev-vdW-DF2": -4.45, "RPBE": -2.64}, "agreement": "The slab's 2 methods with dispersion agree on the sign, and span 0.53 eV, or 11% of r²SCAN+rVV10's value. RPBE, without dispersion, has the same sign as r²SCAN+rVV10.", "zero_point_term_to_add_eV": {"r²SCAN+rVV10": -0.05}}, {"quantity": "reaction energy to the lowest product found", "definition": "The same equation's energy, to the lowest product of a separate search over sites and conformers, which a learned potential proposed and DFT relaxed. No path to that product was calculated. This case's series take this value. Its route or site, before it relaxed: over one W atom. In it C78 is bonded to O79, W49, W64 and W61.", "eV": {"r²SCAN+rVV10": -5.42, "rev-vdW-DF2": -4.77, "RPBE": -2.89}, "agreement": "The slab's 2 methods with dispersion agree on the sign, and span 0.65 eV, or 12% of r²SCAN+rVV10's value. RPBE, without dispersion, has the same sign as r²SCAN+rVV10."}], "states": {"about": "All of these are r²SCAN+rVV10's, unless a key names another method. An atom's number is its place in the cell, and a bonded neighbour is any atom within about 1.3 times the sum of the covalent radii, which at a saddle can be a mere contact. Energies count from the surface before the step, with any arriving gas far away. Where a molecule has no bound empty level, its LUMO is a state of its box. A d band's centre is taken from 10 eV below the Fermi level to 5 eV above. The dipole is the whole cell's, and is positive where its positive end is on top.", "in_order": [{"state": "the surface before the step", "is": "a minimum", "bonded_neighbours_Å": {"W52": "10 W at 2.68 to 3.16", "W64": "10 W at 2.68 to 3.16"}, "bader_charges_e": {"W52": -0.06, "W64": -0.06}, "work_function_eV": 4.99, "d_band_centres_from_the_fermi_level_eV": {"W52": -0.2, "W64": -0.2}, "dipole_e_Å": 0.06}, {"state": "the arriving gas", "is": "a molecule of CoC₇H₅O₂", "lengths_Å": {"Co65–C78": 1.71}, "bonded_neighbours_Å": {"Co65": "C76 1.71, C78 1.71, C67 2.05, C70 2.06, C69 2.09, C66 2.09, C68 2.09", "C78": "O79 1.15, Co65 1.71"}, "bader_charges_e": {"Co65": 0.68, "C78": 0.97}, "homo_lumo_gap_eV": {"r²SCAN+rVV10": 3.02}}, {"state": "the adsorbed complex", "is": "a minimum off the path, the lowest that was found with the gas whole, which may lie at another site", "energy_eV": -4.69, "lengths_Å": {"Co65–C78": 1.91, "C78–W52": 2.09, "C76–W52": 2.1}, "bonded_neighbours_Å": {"W52": "C78 2.09, C76 2.10, Co65 2.60, 10 W at 2.65 to 3.22", "Co65": "C78 1.91, C76 1.92, C66 2.07, C68 2.07, C67 2.07, C70 2.09, C69 2.09, W52 2.60, W64 2.78, W49 2.80", "C76": "O77 1.38, Co65 1.92, W52 2.10, W53 2.20, W49 2.25", "C78": "O79 1.37, Co65 1.91, W52 2.09, W63 2.19, W64 2.27"}, "bader_charges_e": {"W52": 0.42, "Co65": 0.53, "C76": -0.32, "C78": -0.31, "sum over the atoms from the gas": -2.44}, "work_function_eV": 4.1, "dipole_e_Å": 0.6, "other_bonds_since_the_reactants": "W49–Co65, W49–C76, W51–O79, W52–C76, W52–C78, W53–C76, W53–O77, W56–O77 and 3 more formed"}, {"state": "the path's start", "is": "no minimum, but the point from which DFT's free relaxation began, as the potential's search placed it", "energy_eV": -0.66, "lengths_Å": {"Co65–C78": 1.72, "Co65–W52": 4.29, "C78–W64": 3.83}}, {"state": "the path's end", "is": "a minimum", "energy_eV": -4.98, "lengths_Å": {"Co65–C78": 3.42, "Co65–W52": 2.49, "C78–W64": 2.01}, "bonded_neighbours_Å": {"W52": "C76 2.16, Co65 2.49, 10 W at 2.65 to 3.24", "W64": "C78 2.01, C76 2.23, 10 W at 2.74 to 3.23, Co65 2.78", "Co65": "C76 1.88, C66 2.06, C67 2.06, C68 2.08, C70 2.08, C69 2.09, W52 2.49, W63 2.60, W64 2.78, W51 3.02", "C78": "O79 1.18, W64 2.01, W60 2.50, W61 2.58"}, "bader_charges_e": {"W52": 0.26, "W64": 0.57, "Co65": 0.23, "C78": 0.48, "sum over the atoms from the gas": -1.79}, "work_function_eV": 4.42, "dipole_e_Å": 0.41, "other_bonds_since_the_reactants": "W49–C76, W49–O77, W51–Co65, W52–C76, W60–C78, W61–C78, W63–Co65, W64–Co65 and 1 more formed"}]}, "structures": {"about": "Positions in Å of the reacting groups and the atoms that hold them, with the vacuum along +z. The slab is periodic in its plane, so two bonded atoms may be printed a cell apart. The minima and saddles are r²SCAN+rVV10's.", "the path's start": "W49 3.65 5.17 12.65; W51 5.47 0.00 12.64; W52 4.56 2.58 12.67; W60 -0.92 2.58 12.64; W61 0.91 5.16 12.64; W63 2.74 0.00 12.64; W64 1.82 2.58 12.65; Co65 3.86 2.56 16.91; C66 5.64 1.45 16.73; C67 5.78 2.54 17.65; C68 4.86 2.34 18.74; C69 4.11 1.18 18.45; C70 4.59 0.63 17.20; H71 6.21 1.31 15.82; H72 6.47 3.36 17.56; H73 4.73 2.98 19.59; H74 3.31 0.77 19.05; H75 4.21 -0.25 16.71; C76 3.79 4.20 16.42; O77 3.72 5.32 16.14; C78 2.23 2.28 16.44; O79 1.12 2.12 16.19", "the path's end": "W49 3.66 5.13 12.80; W51 5.46 0.00 12.73; W52 4.67 2.57 12.59; W60 -0.94 2.58 12.64; W61 0.86 5.20 12.62; W63 2.72 -0.02 12.70; W64 1.80 2.58 12.80; Co65 3.64 1.52 14.59; C66 4.72 0.17 15.71; C67 4.85 1.48 16.26; C68 3.55 1.93 16.62; C69 2.61 0.91 16.31; C70 3.32 -0.18 15.74; H71 5.53 -0.48 15.41; H72 5.77 2.04 16.35; H73 3.31 2.91 17.01; H74 1.54 0.97 16.43; H75 2.90 -1.13 15.45; C76 3.40 3.33 14.16; O77 3.49 4.46 14.79; C78 0.74 3.30 14.35; O79 0.36 3.63 15.42"}, "notes_on_the_results": {"doubts": ["The program warned of the electronic state or energy of the path's start (density in vacuum)."]}, "run_times": ["search for the step's paths with the learned potential PET-MAD and D3(BJ) (79 atoms): 1,751 s on 16 vCPUs (Intel Xeon).", "first guesses at the step's saddles with the learned potential PET-MAD and D3(BJ) (79 atoms): 206 s on 16 vCPUs (Intel Xeon).", "searches for saddles and their ends with a learned potential, and not DFT, 3 runs (79 atoms): 28 to 103 s each on one shared H100.", "turning groups about their bonds, with no energies: 2 s on 4 vCPUs (AMD EPYC).", "relaxations with a learned potential, and not DFT, 2 runs (79 atoms): 28 to 42 s each on one shared H100.", "checks of the proposed structures with the learned potential PET-MAD and D3(BJ), 2 runs (79 atoms): 29 to 142 s each on 8 vCPUs (AMD EPYC, Intel Xeon).", "r²SCAN+rVV10 relaxation in our DFT code, with the learned potential PET-MAD choosing the steps, 9 runs (64 to 79 atoms): 88 to 500 s each on 16 vCPUs (AMD EPYC, Intel Xeon).", "r²SCAN+rVV10 single point in our DFT code, with a search for lower electronic states, 11 runs (64 to 79 atoms): 462 to 1,097 s each on 16 vCPUs (AMD EPYC, Intel Xeon).", "r²SCAN+rVV10 relaxation of a molecule in our DFT code, with the learned potential PET-MAD choosing the steps, 2 runs (15 atoms): 43 to 126 s each on 8 vCPUs (AMD EPYC).", "r²SCAN+rVV10 single point of a molecule in our DFT code, with a search for lower electronic states (15 atoms): 55 s on 8 vCPUs (AMD EPYC).", "r²SCAN+rVV10 search for saddles and their ends in our DFT code, with the learned potential PET-MAD choosing the steps (79 atoms): 2,016 s on 16 vCPUs (Intel Xeon).", "search for the lowest product with the learned potential PET-MAD and D3(BJ) (79 atoms): 210 s on 16 vCPUs (AMD EPYC).", "rev-vdW-DF2 single point in our DFT code, with a search for lower electronic states, 2 runs (64 to 79 atoms): 321 to 423 s each on 16 vCPUs (AMD EPYC).", "RPBE single point in our DFT code, with a search for lower electronic states, 2 runs (64 to 79 atoms): 256 to 966 s each on 16 vCPUs (AMD EPYC, Intel Xeon).", "rev-vdW-DF2 single point of a molecule in our DFT code, with a search for lower electronic states (15 atoms): 26 s on 8 vCPUs (AMD EPYC).", "RPBE single point of a molecule in our DFT code, with a search for lower electronic states (15 atoms): 24 s on 8 vCPUs (AMD EPYC).", "rev-vdW-DF2 single points on 2 structures in our DFT code, with a search for lower electronic states (79 atoms): 876 s on 16 vCPUs (Intel Xeon).", "RPBE single points on 2 structures in our DFT code, with a search for lower electronic states (79 atoms): 701 s on 16 vCPUs (AMD EPYC).", "r²SCAN+rVV10 force constants by finite differences in our DFT code, 3 runs (64 to 79 atoms): 382 to 8,545 s each on 16 vCPUs (AMD EPYC, Intel Xeon).", "r²SCAN+rVV10 force constants by finite differences in our DFT code (15 atoms): 540 s on 8 vCPUs (AMD EPYC)."]}